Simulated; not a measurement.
{"material": "amorphous La₆₅Si₃₅ oxide", "family": "amorphous high-κ oxides", "design": {"base": "La", "second": "Si", "second_percent": 35, "third": null, "third_percent": 0, "fourth": null, "fourth_percent": 0, "nitrogen": 0}, "nominal_atomic_percent": {"La": 24.3, "O": 62.62, "Si": 13.08}, "method": "One cell of this glass, which learned potentials quenched from the melt and DFT then relaxed. One cell's values scatter about the glass's. Springs kept the hot anions from pairing. So fast a quench leaves more disorder than a real glass has, and the composition may really crystallise or unmix. VASP then calculated the cells in r²SCAN+rVV10 at one k-point, without spin. A cell counts as relaxed if no force is over 0.15 eV/Å. A learned potential proposes how the ions follow a strain or a field, and directions in which it slides are pinned. That can leave one cell's modulus a fifth too high. The moduli are Voigt's averages, an upper bound. Neighbours are counted within 1.32 times the cation's usual distance to its three nearest anions, and their means are over the cations. The mean bond length averages each kind of bond's median. The formation energy is from the elements' crystals and molecules, whose runs had their own cutoff and k-meshes, with no correction. The electrons' responses are plain r²SCAN's. The spectrum is of independent electrons on a finer mesh, with the empty bands raised by HSE06's shift. Tauc's line is fitted where α is 30,000 to 200,000 per cm, and no gap is given where it ends well below the cells' lowest transitions. The index is at 633 nm, from ε∞ in a finite field, with that spectrum's dispersion.", "check_against_measurements": {"summary": "Against measurements on dense films and bulk glasses of oxides and oxynitrides, this method's mean error, and its root-mean-square error in a change, were: density 1% low and 5% (45 cases); Young's modulus 18% low and 21% (29 cases); index 1% high and 3% (34 cases); dielectric constant κ 3% low and 37% (76 cases); Tauc gap 13% low and 23% (31 cases, and 1 with no value). Over amorphous materials of all sorts, they were 1% high and 2% for 50 bond lengths, and 1% high and 13% for 53 coordination numbers. No formation energy or thermal conductivity was compared.", "properties": {"density": {"bar": "met", "least_change_taken_as_resolved": "12%"}, "Young's modulus": {"bar": "missed, with an error in a change of 21% (23% among films), against a bar of 11% and 64% for predicting no change", "least_change_taken_as_resolved": "26%"}, "refractive index": {"bar": "missed, with an error in a change of 4.1% among films, against a bar of 3.5% and 19% for predicting no change", "least_change_taken_as_resolved": "7%"}, "dielectric constant κ": {"bar": "missed, with an error in a change of 37% (45% among films), against a bar of 15% and 90% for predicting no change", "least_change_taken_as_resolved": "57%"}, "Tauc gap": {"bar": "missed, with an error in a change of 23%, against a bar of 9% and 39% for predicting no change", "least_change_taken_as_resolved": "26%"}, "mean bond length": {"bar": "missed, with an error in a change of 2.7% among films, against a bar of 2% and 22% for predicting no change", "least_change_taken_as_resolved": "4%"}, "mean coordination number": {"bar": "missed, with an error in a change of 13% (15% among films), against a bar of 10% and 69% for predicting no change", "least_change_taken_as_resolved": "17%"}}}, "atoms_in_the_cell": {"La": 24, "O": 62, "Si": 13}, "density_g_per_cm3": 5.205, "youngs_modulus_gpa": 83.862, "mean_coordination": 6.054, "mean_bond_length_angstrom": 2.301, "formation_energy_ev_per_atom": -3.534, "static_dielectric_constant": 16.396, "refractive_index": 1.894, "tauc_gap_ev": 5.713, "bulk_modulus_gpa": 81.402, "shear_modulus_gpa": 31.567, "electronic_dielectric_constant": 3.505, "hse06_gap_between_levels_at_gamma_ev": 5.359, "failures": [], "structure_from_the_learned_potential": {"cubic_cell_side_angstrom": 11.461, "positions_angstrom": {"La": [[6.202, 1.997, 1.392], [0.619, 10.473, 2.779], [5.814, 1.849, 8.425], [2.545, 3.539, 0.385], [1.991, 5.868, 3.377], [10.639, 1.823, 8.518], [6.054, 9.646, 0.005], [4.858, 10.19, 3.575], [5.311, 6.633, 2.217], [8.049, 1.844, 4.872], [4.509, 3.341, 5.147], [0.122, 9.892, 10.27], [8.153, 3.863, 10.293], [2.702, 5.139, 8.011], [7.92, 8.088, 4.795], [8.798, 7.203, 1.021], [0.666, 8.545, 6.761], [3.905, 9.74, 8.289], [10.289, 5.169, 5.954], [6.567, 5.63, 7.06], [10.648, 6.13, 9.271], [10.265, 3.982, 1.856], [8.522, 10.937, 2.146], [8.25, 8.855, 8.7]], "O": [[9.947, 2.417, 11.287], [3.653, 4.961, 2.237], [11.388, 7.51, 11.318], [6.343, 3.453, 3.572], [1.665, 9.741, 0.774], [3.846, 7.409, 4.124], [5.918, 6.917, 11.442], [7.418, 6.12, 9.406], [6.108, 2.945, 10.67], [2.05, 3.989, 5.514], [4.704, 1.306, 3.78], [1.316, 1.757, 7.697], [8.177, 1.687, 2.56], [7.734, 4.951, 1.895], [9.456, 10.994, 9.424], [7.106, 10.725, 4.447], [3.746, 1.784, 1.344], [2.537, 7.273, 0.555], [10.708, 11.454, 1.02], [4.829, 5.828, 9.045], [0.26, 10.533, 5.489], [7.782, 0.387, 0.025], [3.784, 2.863, 7.384], [6.446, 3.413, 6.534], [8.829, 4.105, 4.215], [10.434, 7.529, 5.067], [6.866, 0.749, 6.599], [10.359, 6.314, 2.778], [1.623, 9.627, 8.528], [5.902, 8.248, 9.177], [10.095, 0.282, 3.897], [4.219, 5.61, 6.067], [2.723, 11.364, 3.033], [0.584, 6.096, 7.288], [8.596, 6.548, 6.656], [5.766, 7.675, 5.962], [0.681, 1.573, 4.894], [7.684, 9.626, 6.633], [10.554, 8.357, 8.58], [0.212, 4.01, 3.827], [3.674, 0.691, 8.737], [1.446, 5.703, 10.155], [5.063, 10.369, 6.119], [9.864, 4.132, 8.214], [2.603, 3.115, 9.572], [6.756, 10.963, 9.321], [6.861, 5.939, 4.202], [3.75, 9.321, 10.643], [0.427, 0.865, 10.358], [0.633, 2.326, 1.189], [9.923, 8.888, 2.815], [8.171, 1.746, 9.141], [9.663, 5.285, 11.355], [3.129, 7.914, 6.692], [0.914, 8.062, 3.368], [8.299, 8.911, 11.118], [9.99, 1.183, 6.328], [2.48, 2.619, 3.429], [4.178, 8.869, 1.664], [7.028, 8.311, 2.495], [6.012, 11.106, 1.827], [0.984, 5.315, 1.217]], "Si": [[10.968, 0.476, 5.255], [8.09, 0.293, 9.907], [6.642, 10.722, 6.049], [1.279, 2.996, 4.501], [2.998, 8.871, 0.537], [1.17, 6.502, 0.095], [7.46, 4.626, 3.473], [2.739, 1.982, 8.368], [4.234, 7.232, 5.698], [3.371, 1.359, 2.853], [10.8, 7.69, 3.491], [5.927, 6.745, 9.83], [11.149, 1.378, 0.242]]}}, "structure_relaxed_by_dft": {"cubic_cell_side_angstrom": 11.438, "positions_angstrom": {"La": [[6.184, 2.002, 1.406], [0.613, 10.445, 2.768], [5.787, 1.864, 8.422], [2.515, 3.512, 0.37], [2.013, 5.842, 3.384], [10.612, 1.812, 8.512], [6.045, 9.624, 0.014], [4.838, 10.18, 3.57], [5.311, 6.629, 2.214], [8.048, 1.834, 4.862], [4.495, 3.31, 5.144], [0.123, 9.863, 10.25], [8.135, 3.857, 10.287], [2.696, 5.119, 7.964], [7.932, 8.099, 4.769], [8.774, 7.184, 1.0], [0.679, 8.53, 6.754], [3.915, 9.715, 8.274], [10.262, 5.169, 5.945], [6.557, 5.643, 7.035], [10.651, 6.109, 9.255], [10.239, 3.959, 1.87], [8.497, 10.914, 2.145], [8.237, 8.823, 8.66]], "O": [[9.925, 2.399, 11.273], [3.678, 4.956, 2.248], [11.369, 7.491, 11.318], [6.326, 3.457, 3.581], [1.663, 9.722, 0.769], [3.839, 7.436, 4.093], [5.915, 6.91, 11.421], [7.415, 6.11, 9.387], [6.084, 2.941, 10.648], [2.043, 3.99, 5.536], [4.696, 1.309, 3.764], [1.291, 1.694, 7.654], [8.172, 1.71, 2.551], [7.717, 4.911, 1.87], [9.437, 10.977, 9.398], [7.087, 10.721, 4.429], [3.724, 1.787, 1.336], [2.543, 7.252, 0.583], [10.679, 11.398, 1.008], [4.816, 5.815, 9.017], [0.258, 10.496, 5.475], [7.752, 0.388, 0.022], [3.751, 2.831, 7.361], [6.42, 3.439, 6.563], [8.816, 4.102, 4.222], [10.436, 7.509, 5.055], [6.845, 0.773, 6.585], [10.303, 6.29, 2.765], [1.631, 9.602, 8.522], [5.893, 8.239, 9.149], [10.066, 0.28, 3.888], [4.217, 5.6, 6.003], [2.699, 11.344, 3.036], [0.598, 6.087, 7.265], [8.588, 6.586, 6.668], [5.765, 7.688, 5.929], [0.679, 1.565, 4.884], [7.679, 9.63, 6.61], [10.539, 8.336, 8.567], [0.198, 4.015, 3.85], [3.666, 0.673, 8.723], [1.465, 5.677, 10.145], [5.044, 10.364, 6.111], [9.867, 4.121, 8.19], [2.541, 3.091, 9.531], [6.724, 10.932, 9.293], [6.882, 5.963, 4.172], [3.757, 9.285, 10.619], [0.442, 0.867, 10.339], [0.63, 2.285, 1.228], [9.893, 8.867, 2.813], [8.141, 1.75, 9.122], [9.658, 5.261, 11.338], [3.125, 7.89, 6.678], [0.923, 8.027, 3.343], [8.293, 8.888, 11.081], [9.961, 1.173, 6.325], [2.472, 2.629, 3.44], [4.179, 8.869, 1.667], [7.009, 8.35, 2.478], [5.994, 11.106, 1.823], [0.986, 5.283, 1.234]], "Si": [[10.945, 0.469, 5.248], [8.061, 0.288, 9.878], [6.623, 10.721, 6.035], [1.271, 2.999, 4.517], [2.999, 8.849, 0.541], [1.176, 6.477, 0.114], [7.453, 4.621, 3.464], [2.707, 1.946, 8.34], [4.234, 7.23, 5.665], [3.35, 1.365, 2.85], [10.784, 7.66, 3.471], [5.914, 6.733, 9.806], [11.128, 1.357, 0.252]]}}, "run_times": ["melt and quench on the learned potential PET-MAD-S 1.6 (with VASP's single points, to correct its pressure), 6 runs (99 atoms): 4,130 to 14,236 s each on 4 vCPUs (AMD EPYC, Intel Xeon).", "r²SCAN+rVV10 relaxation in VASP, 6 runs (99 atoms): 595 to 1,470 s each on 16 vCPUs (AMD EPYC, Intel Xeon).", "r²SCAN response to a field in VASP, 4 runs (99 atoms): 2,711 to 4,017 s each on 16 vCPUs (AMD EPYC).", "r²SCAN+rVV10 force constants in VASP, 4 runs (99 atoms): 881 to 1,684 s each on 16 vCPUs (AMD EPYC, Intel Xeon).", "r²SCAN+rVV10 elastic constants in VASP, 6 runs (99 atoms): 1,146 to 3,810 s each on 16 vCPUs (AMD EPYC, Intel Xeon).", "HSE06 levels in VASP, 4 runs (99 atoms): 449 to 1,712 s each on 16 vCPUs (AMD EPYC, Intel Xeon).", "r²SCAN optical spectrum in VASP, 4 runs (99 atoms): 809 to 2,318 s each on 16 vCPUs (AMD EPYC, Intel Xeon)."]}